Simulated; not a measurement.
{"formula": "TlCoFe2Br8", "space_group": "P1", "property": "refractive index and optical absorption", "method": {"name": "r²SCAN+U+rVV10 by independent particles, moved to HSE06's gap, without excitons, local fields, phonons or spin–orbit coupling", "program": "dft", "known_error": "We have no test on magnets, and in our tests on 54 other crystals with direct gaps over 1.2 eV, it missed the refractive index measured below the gap by 3% on average."}, "notes": ["In a magnet one shift for all transitions is crude, and those within an ion's own shell, which colour many such crystals, are missing. If p, d or f levels of Tl form a band edge, spin–orbit coupling mixes them, which can brighten a weak or forbidden transition, though not one that parity forbids, and can shrink the spread between polarisations.", "The onsets share the error of HSE06's gap. In our tests on 44 magnetic insulators of 3d metals, HSE06 missed the measured gap, mostly an edge of absorption, by 0.7 eV on average, and was usually too wide.", "Coordinates of k are in the reciprocal axes of the conventional cell.", "The remaining notes are on the crystal's structure and ground state.", "In our tests on five chlorides and bromides, the gap in r²SCAN with a U was up to 1.5 eV too narrow.", "r²SCAN+U+rVV10 can choose the wrong magnetic order, or give one to a crystal that really has none.", "With a U, an order of the d orbitals can distort a crystal far more than it really does."], "caution": "Some of these results are doubtful; see the notes after them.", "structure": {"cell": {"a": 6.427, "b": 6.468, "c": 9.356, "alpha": 83.37, "beta": 84.04, "gamma": 70.02}, "sites": [["Tl", "1a", 0, 0, 0], ["Co", "1a", 0.0162, 0.9589, 0.4781], ["Fe", "1a", 0.3786, 0.3281, 0.2683], ["Fe", "1a", 0.6195, 0.5623, 0.6956], ["Br", "1a", 0.2251, 0.6844, 0.6947], ["Br", "1a", 0.2454, 0.1946, 0.5021], ["Br", "1a", 0.2703, 0.7393, 0.2788], ["Br", "1a", 0.3468, 0.2488, 0.029], ["Br", "1a", 0.7149, 0.6278, 0.9144], ["Br", "1a", 0.7319, 0.1719, 0.6873], ["Br", "1a", 0.7648, 0.7153, 0.4832], ["Br", "1a", 0.7915, 0.2377, 0.2842]], "relaxed_in": "r²SCAN+U+rVV10 (U = 2.3 eV on Co and 2.5 eV on Fe)", "starting_structure": "a calculated one from the Alexandria database"}, "values": {"refractive_index_at_long_wavelengths": 2.06, "electronic_permittivity": 4.26, "refractive_index_at_589_nm": 2.16, "refractive_index_at_589_nm_by_polarisation": {"at 36° from c": 2.13, "at 45° from b": 2.16, "at 13° from a": 2.17}, "birefringence_at_long_wavelengths": 0.071, "birefringence_at_589_nm": 0.041, "abbe_number": null, "onset_of_direct_absorption_at_1_per_μm_eV": 1.83, "onset_above_band_gap_eV": 0.24, "onset_of_direct_absorption_at_10_per_μm_eV": 2.65, "direct_absorption_at_589_nm_per_μm": 0.32, "efficiency_of_an_ideal_solar_cell_0.5_μm_thick_by_direct_absorption_percent": 17.8}, "ground_state": {"method": "r²SCAN+U+rVV10", "program": "dft", "energy_above_hull_meV_per_atom": 80, "magnetic_order": "ferrimagnetic", "kind_of_order_is_decided_in_this_method": false}, "notes_on_the_results": {"notes": ["Every transition is moved up by 0.56 eV, which makes the least direct gap 1.61 eV, as in HSE06. The band gap in HSE06 is 1.59 eV, and without phonons nothing is absorbed between the two.", "The transition across r²SCAN+U+rVV10's least direct gap, at the zone-boundary point k = (0, 0.5, 0.5), is forbidden or nearly so: its Kane energy 2|p|²/m is under 0.01 eV. No transition at that point up to 3.0 eV higher has a mean Kane energy of 1 eV.", "Some polarisation reaches 1 per μm at 1.68 eV, and at 1.88 eV all of them do, a spread of 0.20 eV. The first polarisation lies at 36° from a and the last at 51° from a, 87° apart. In between, the strongest absorption falls back to 0.77 per μm, at 1.75 eV.", "Up to 9 eV, the mean ε₂, smoothed by 0.1 eV, has peaks of 0.36 at 1.9 eV, 1.9 at 2.8 eV, 1.9 at 4.7 eV and 3.7 at 6.9 eV.", "Light of 589 nm lies above the direct gap, so the index there is the real part of a complex one, which we haven't tested and which can change fast with the wavelength. The mean index rises by 0.2747 from 656 to 486 nm, for an Abbe number of 4.2, which doesn't count, since the crystal absorbs at or near those wavelengths.", "Sunlight (AM1.5G) offers 25.7 mA/cm² above the band gap of 1.59 eV, of which a film 500 nm thick on a mirror, with no reflection at its front, absorbs 15.1. With only the radiative loss of a perfect absorber with that gap, a film's efficiency would be 17.8%.", "The remaining notes are on the crystal's structure and ground state.", "The crystal's relaxation began in space group C2/m with 12 atoms in the primitive cell, and didn't keep that symmetry.", "The magnetic order is undecided, since the lowest states are too close to rank with confidence."]}, "run_times": {"this_property": ["HSE06 single point with band energies (12 atoms, 24 k-points, bands at 5 k-points, spin-polarised): 2.7 min on 16 vCPUs (Intel Xeon).", "r²SCAN+U+rVV10 single point with independent-particle optics (12 atoms, 120 k-points, 30-point k-mesh for the optics, 141 bands, k·p interpolation between the k-points, spin-polarised): 3.0 min on 16 vCPUs (Intel Xeon).", "r²SCAN+U+rVV10 single point with independent-particle optics (12 atoms, 120 k-points, 1 k-point for the optics, 35 empty bands, spin-polarised): 4.8 min on 16 vCPUs (Intel Xeon).", "Together these used 2.8 vCPU-hours."]}}